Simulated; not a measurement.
{"material": "amorphous Ge₁₉In₁₆As₅Se₆₀", "family": "selector and phase-change alloys", "design": {"base": "Se", "second": "As", "second_percent": 5, "third": "In", "third_percent": 16, "fourth": "Ge", "fourth_percent": 19}, "nominal_atomic_percent": {"As": 5.0, "Ge": 19.0, "In": 16.0, "Se": 60.0}, "method": "A learned potential (a NEP) cooled 6 melts of about 100 atoms (starting temperature 1200 K) at 0.7 K/ps, under 0.3 GPa, and another, PET-MAD, annealed them. r²SCAN+rVV10 then relaxed each glass's atoms and volume at 0 K. The melts were cooled under a load, which was chosen to bring six trial glasses near their measured densities. So fast a quench leaves more disorder than a real glass has, and the composition may really crystallise or unmix. VASP then calculated the cells in r²SCAN+rVV10 at one k-point, without spin. A learned potential proposes how the ions follow a strain or a field, and directions in which it slides are pinned. That can leave one cell's modulus a fifth too high. The moduli are Voigt's averages, an upper bound. Neighbours are counted within 0.4 Å of the sum of their covalent radii but not across four-membered rings, and their means are over the atoms. The mean bond length averages each kind of bond's median. The formation energy is from the elements' crystals and molecules, with no correction. The electrons' responses are plain r²SCAN's. The spectrum is of independent electrons on a finer mesh, with the empty bands raised by HSE06's shift. Tauc's line is fitted where α is 100,000 to 400,000 per cm. The index is at 1550 nm, from that spectrum alone. The index leaves out the defects' absorption, below the Tauc gap or under 0.25 eV in r²SCAN. A nearly gapless cell's index can be a fifth from the others'.", "check_against_measurements": {"summary": "Against measurements on chalcogenide films and glasses, this method's mean error, and its root-mean-square error in a change, were: density 3% low and 4% (32 cases, and 1 with no value); Young's modulus 14% low and 20% (32 cases); index 7% high and 11% (18 cases); dielectric constant κ 4% high and 24% (8 cases, and 2 with no value); Tauc gap 22% low and 29% (27 cases). Over amorphous materials of all sorts, they were 1% high and 2% for 50 bond lengths, and 1% high and 13% for 53 coordination numbers. Between like materials the Tauc gap did no better than predicting no change. There were too few cases to judge dielectric constant κ. No formation energy or thermal conductivity was compared.", "properties": {"density": {"bar": "met", "least_change_taken_as_resolved": "10%"}, "Young's modulus": {"bar": "missed, with an error in a change of 20%, against a bar of 13% and 44% for predicting no change", "least_change_taken_as_resolved": "22%"}, "refractive index": {"bar": "missed, with an error in a change of 11%, against a bar of 3.5% and 22% for predicting no change", "least_change_taken_as_resolved": "13%"}, "mean bond length": {"bar": "missed, with an error in a change of 2.7% among films, against a bar of 2% and 22% for predicting no change", "least_change_taken_as_resolved": "4%"}, "mean coordination number": {"bar": "missed, with an error in a change of 13% (15% among films), against a bar of 10% and 69% for predicting no change", "least_change_taken_as_resolved": "17%"}}, "failed": {"Tauc gap, between like materials": "an error in a change of 29%, against a bar of 9% and 24% for predicting no change"}}, "remarks": ["Tauc's line is fitted to the cells' mean r²SCAN spectrum of independent electrons, raised by that much, where α is 100,000 to 400,000 cm⁻¹."], "density_g_per_cm3": {"mean": 4.868, "standard_error": 0.03, "cells": 6}, "youngs_modulus_gpa": {"mean": 24.242, "standard_error": 0.832, "cells": 6}, "refractive_index": {"mean": 2.796, "standard_error": 0.029, "cells": 4}, "static_dielectric_constant": {"mean": 13.979, "standard_error": 0.135, "cells": 4}, "tauc_gap_ev": {"mean": 1.388, "standard_error": 0.067, "cells": 4}, "mean_coordination": {"mean": 3.097, "standard_error": 0.023, "cells": 6}, "mean_bond_length_angstrom": {"mean": 2.549, "standard_error": 0.008, "cells": 6}, "formation_energy_ev_per_atom": {"mean": -0.324, "standard_error": 0.005, "cells": 6}, "neighbours": {"As": {"As": {"number": 0.2, "median_distance_angstrom": 2.511}, "Ge": {"number": 0.433, "median_distance_angstrom": 2.477}, "In": {"number": 0.033, "median_distance_angstrom": 2.595}, "Se": {"number": 2.367, "median_distance_angstrom": 2.433}}, "Ge": {"As": {"number": 0.114, "median_distance_angstrom": 2.477}, "Ge": {"number": 0.105, "median_distance_angstrom": 2.63}, "Se": {"number": 3.482, "median_distance_angstrom": 2.401}}, "In": {"Se": {"number": 4.552, "median_distance_angstrom": 2.704}}, "Se": {"As": {"number": 0.197, "median_distance_angstrom": 2.433}, "Ge": {"number": 1.103, "median_distance_angstrom": 2.401}, "In": {"number": 1.214, "median_distance_angstrom": 2.704}}}, "spectrum": {"note": "Near and below the gap it includes the defect states that so fast a quench leaves.", "photon_energy_ev": [0.4, 0.9, 1.4, 1.9, 2.4, 2.9, 3.4, 3.9, 4.4], "epsilon_2": [0.0, 0.001, 0.302, 1.611, 3.71, 5.487, 6.945, 7.969, 9.039]}, "notes_on_the_results": {"remarks": ["HSE06's highest filled and lowest empty levels at Γ, which may be a defect's, lie 1.19, 0.96, 1.31, 1.58 eV apart in the cells. It puts the six levels on each side of the gap 0.46 eV further apart, on average, than r²SCAN does.", "The cells' own indices are 2.847, 2.802, 2.713, 2.819, and those cells' mean density is 4.873 g/cm³."]}, "run_times": ["melt and quench on a learned NEP in LAMMPS, and an anneal on PET-MAD-S 1.6, 6 runs (98 to 102 atoms): 917 to 1,437 s each on 4 vCPUs (AMD EPYC).", "r²SCAN+rVV10 relaxation in VASP, 6 runs (98 to 102 atoms): 378 to 1,406 s each on 16 vCPUs (AMD EPYC, Intel Xeon).", "r²SCAN response to a field in VASP, 4 runs (98 to 102 atoms): 1,190 to 2,074 s each on 16 vCPUs (AMD EPYC).", "r²SCAN+rVV10 force constants in VASP, 4 runs (98 to 102 atoms): 348 to 675 s each on 16 vCPUs (AMD EPYC).", "r²SCAN+rVV10 elastic constants in VASP, 6 runs (98 to 102 atoms): 698 to 1,066 s each on 16 vCPUs (AMD EPYC).", "HSE06 levels in VASP, 4 runs (98 to 102 atoms): 183 to 258 s each on 16 vCPUs (AMD EPYC, Intel Xeon).", "r²SCAN optical spectrum in VASP, 4 runs (98 to 102 atoms): 306 to 493 s each on 16 vCPUs (AMD EPYC, Intel Xeon)."]}